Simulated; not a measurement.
{"formula": "Sr2Ac3PaN6", "space_group": "C2/m", "property": "relaxed structure and formation energy", "method": {"name": "r²SCAN", "program": "dft", "known_error": "On compounds of Pa to Cm in our tests, with or without rVV10, it missed over 50 measured formation enthalpies by 0.07 to 0.08 eV per atom and 147 volumes by 2.2% on average."}, "notes": ["A learned potential took the relaxation's first steps, and DFT finished it. No distortion of lower symmetry was looked for, except any that an order of spins or orbitals brings, so the crystal may be unstable against one.", "The values with spin–orbit coupling rest on a further run, with no atom moved. All the others leave it out. With Pa to Cm we haven't tested the coupling's effect on the formation energy against measurement, and it can differ much between functionals and between programs.", "The hull is built from a list of measured and predicted phases of these elements, in the same method. Most of those were relaxed by a learned potential and then loosely by DFT, which in a few left the potential's cell as it was.", "In our tests the cohesive energies of Th to Cm missed by up to 1 eV per atom.", "A label such as Ac1 counts that element's sites, in the structure's order.", "The formation energy is relative to fcc Sr (ferromagnetic in r²SCAN, unlike the real metal; the moments lower that metal by about 8 meV per Sr atom), fcc Ac, tetragonal Pa and N₂ molecules.", "Our list of phases has no other structure of this formula, so none was compared.", "Few compounds of Pa have been made, so a missing competing phase is likelier than usual.", "Actinium and protactinium have no stable isotopes, so this crystal is radioactive.", "With spin–orbit coupling a gap in r²SCAN is usually too narrow, so it needn't be nearer the real one than the gap without."], "values": {"formation_energy_eV_per_atom": -1.361, "energy_above_hull_meV_per_atom": 33, "cohesive_energy_eV_per_atom": 5.47, "band_gap_eV": 0.84, "gap_is_direct": true, "least_direct_gap_eV": 0.84, "density_g_per_cm3": 8.43, "volume_Å3_per_atom": 19.23, "magnetic_order": "none", "formation_energy_with_spin_orbit_eV_per_atom": -1.37, "band_gap_with_spin_orbit_eV": 0.62, "least_direct_gap_with_spin_orbit_eV": 0.62, "dimensions_of_bonding": 3, "is_polar": false, "nearest_neighbours_Å": {"Pa–N": 2.34, "Ac–N": 2.57, "Sr–N": 2.76}, "neighbours": {"Sr": "6 N (2 at 2.76, 2 at 2.77 and 2 at 2.80 Å) [SrN₆ octahedron, angles 76 to 96°]", "Ac1": "6 N (4 at 2.64 and 2 at 2.86 Å), 4 Sr at 3.78 Å, 6 Ac (4 at 3.78 and 2 at 3.83 Å) and 2 Pa at 3.80 Å [AcN₆ octahedron, angles 75 to 105°]", "Ac2": "6 N (2 at 2.57, 2 at 2.61 and 2 at 3.06 Å), 6 Ac (1 at 3.74, 2 at 3.78 and 3 at 3.83 Å), 2 Pa at 3.76 Å and 4 Sr (2 at 3.79 and 2 at 3.80 Å) [AcN₆ octahedron, uneven bonds, angles 79 to 96°]", "Pa": "6 N (4 at 2.34 and 2 at 2.48 Å), 6 Ac (4 at 3.76 and 2 at 3.80 Å) and 6 Sr at 3.80 Å [PaN₆ octahedron, angles 86 to 94°]", "N1": "1 Pa at 2.48 Å, 3 Ac (2 at 2.57 and 1 at 2.86 Å) and 2 Sr at 2.80 Å", "N2": "1 Pa at 2.34 Å, 3 Ac (1 at 2.61, 1 at 2.64 and 1 at 3.06 Å) and 2 Sr at 2.76 and 2.77 Å"}, "shortest_distances_of_other_pairs_Å": {"Sr–Sr": 3.79}, "lowest_mixture_of_other_formulas": [{"formula": "AcN", "space_group": "P6_3mc", "share_of_atoms": 0.5, "formation_energy_eV_per_atom": -1.291, "structure_is_from": "the Materials Project"}, {"formula": "Sr2PaN3", "space_group": "Fddd", "share_of_atoms": 0.5, "formation_energy_eV_per_atom": -1.497, "structure_is_from": "Alexandria"}], "energy_above_that_mixture_meV_per_atom": 33}, "structure": {"cell": {"a": 6.573, "b": 11.4, "c": 6.52, "beta": 109.11}, "sites": [["Sr", "4g", 0, 0.167, 0], ["Ac", "2c", 0, 0, 0.5], ["Ac", "4h", 0, 0.336, 0.5], ["Pa", "2b", 0, 0.5, 0], ["N", "4i", 0.2866, 0, 0.2513], ["N", "8j", 0.2169, 0.3591, 0.2303]], "relaxed_in": "r²SCAN", "before_relaxation": {"source": "a calculated one from the Alexandria database", "space_group": "C2/m", "cell": {"a": 6.588, "b": 11.45, "c": 6.54, "beta": 109.05}, "sites": [["Sr", "4g", 0, 0.1672, 0], ["Ac", "2c", 0, 0, 0.5], ["Ac", "4h", 0, 0.3368, 0.5], ["Pa", "2b", 0, 0.5, 0], ["N", "4i", 0.2872, 0, 0.2519], ["N", "8j", 0.2164, 0.3599, 0.2308]]}}, "notes_on_the_results": {"notes": ["Through its 6 N, Sr shares edges with 3 Sr, 6 Ac and 3 Pa, and corners with 6 Ac. Through its 6 N, each Ac shares edges with 4 Sr, 6 Ac and 2 Pa, and corners with 4 Sr and 2 Pa. Through its 6 N, Pa shares edges with 6 Sr and 6 Ac, and corners with 6 Ac.", "No moments survive from a start with parallel spins.", "The band gap is direct, at the zone-boundary point k = (0.5, 0.5, −0.5). Here k is in the reciprocal axes of the conventional cell.", "Spin–orbit coupling changes the gap by at most a third, and on average narrows the direct gaps by under a third of the least one, so the bands are taken not to be inverted by it.", "At its size, the gap in r²SCAN is typically 20 to 40% too narrow, by our tests, and can be under half the real one."]}, "run_times": {"relaxation_and_ground_state": ["The learned potential PET-MAD, first guess at the structure, which DFT may not use (12 atoms): 8 s on 4 vCPUs (AMD EPYC).", "r²SCAN single point, 4 runs (12 atoms): from 23 s (60 k-points) to 53 s (192 k-points) on 4 vCPUs (Intel Xeon), summing to 3.0 min.", "r²SCAN relaxation (12 atoms, 100 k-points, 14 steps): 1.9 min on 16 vCPUs (Intel Xeon).", "r²SCAN single point with band energies (12 atoms, 96 k-points, bands at 151 k-points): 21 s on 16 vCPUs (Intel Xeon).", "r²SCAN single point with band energies (12 atoms, 96 k-points, bands at 8 k-points): 66 s on 4 vCPUs (Intel Xeon).", "r²SCAN+SOC single point with band energies, 2 runs (12 atoms, 60 k-points): 51 s (bands at 10 k-points) and 6.7 min (with a search for the band edges over many further k-points) on 16 vCPUs (Intel Xeon).", "Together these used 2.9 vCPU-hours."]}}